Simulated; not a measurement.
{"formula": "HfB2", "space_group": "P6/mmm", "property": "relaxed structure and ground state", "method": {"name": "r²SCAN+D4", "program": "dft", "in_general": "The crystal is relaxed with density functional theory in a plane-wave PAW code, using r²SCAN+D4, with spin. That is r²SCAN, a meta-GGA functional, with the D4 correction for dispersion forces. DFT starts from a learned potential's guess (PET-MAD or PET-OMat) where that lies near the starting structure, and from the starting structure too where the guess goes far. A few collinear magnetic orders are tried wherever a moment survives, and the relaxation keeps the starting symmetry unless such an order lowers it. All this is at 0 K, for perfectly ordered crystals, without zero-point energy, spin–orbit coupling or a Hubbard U. D4 adds an attraction between pairs of atoms, whose strength goes by their elements, their numbers of neighbours and their estimated charges, and a term for triples. For many elements the pairs' strength can change abruptly with the number of neighbours, which put steps of up to 40 meV per atom in the energies of their measured crystals as we scaled the cells. Such steps turned up with Be, Na, Mg, K, Ca, Cr, Mn, Fe, Co, Ni, Rb, Sr, Tc, Ru, Pd, In, Sn, Cs, Ba, Eu, Re, Os, Tl and Pb, though seldom with some of them. Smaller ones, of up to about 7 meV per atom, also turned up with some of the other elements, most often Mo and W."}, "values": {"volume_Å3_per_atom": 9.8, "density_g_per_cm3": 11.3, "formation_energy_eV_per_atom": -1.103, "band_gap_eV": 0.0, "magnetic_order": "none"}, "structure": {"cell": {"a": 3.131, "c": 3.463}, "sites": [["Hf", "1a", 0, 0, 0], ["B", "2d", "1/3", "2/3", 0.5]], "relaxed_in": "r²SCAN+D4", "starting_structure": "a measured one from the Crystallography Open Database", "before_relaxation": {"space_group": "P6/mmm", "cell": {"a": 3.14, "c": 3.48}, "sites": [["Hf", "1a", 0, 0, 0], ["B", "2d", "1/3", "2/3", 0.5]]}}, "measured": ["Measured at an unlisted temperature: a = 3.140 Å and c = 3.480 Å (Holleck, Journal of Nuclear Materials, 1967; COD 1510711). The relaxed volume is 1.1% smaller."], "notes_on_the_results": {"notes": ["Relaxed HfB₂: space group P6/mmm, 3 atoms in the primitive cell, 9.80 Å³ per atom, 11.30 g/cm³", "Neighbours: Hf has 12 B at 2.50 Å and 8 Hf (6 at 3.13 and 2 at 3.46 Å). B has 3 B at 1.81 Å and 6 Hf at 2.50 Å.", "Formation energy: −1.103 eV per atom, from hcp Hf (space group P6_3/mmc) and α-rhombohedral B (space group R-3m).", "Magnetism: no moments. No lower state came from starting with parallel spins.", "Band gap (r²SCAN+D4): none, so it is a metal. Its electrons could fill whole bands, but these overlap the next by at least 1.31 eV. The density of states at the Fermi level, averaged over about 0.1 eV, is 0.09 per eV per atom."]}, "run_times": {"this_calculation": ["r²SCAN+D4 single point, 4 runs (3 atoms): from 1 s (1,210 k-points, light settings) to 4 s (1,210 k-points, spin-polarised, light settings) on 4 vCPUs (AMD EPYC), summing to 12 s.", "r²SCAN+D4 relaxation, 2 runs (3 atoms, 5 steps): 6 s (1,584 k-points) and 18 s (8,379 k-points) on 4 vCPUs (AMD EPYC).", "r²SCAN+D4 single point with band energies (3 atoms, 1,859 k-points, bands at 500 k-points): 4 s on 4 vCPUs (AMD EPYC).", "Together these used 2.7 vCPU-minutes."]}}